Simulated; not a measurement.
{"formula": "CaCu2S2", "space_group": "P-3m1", "property": "Seebeck coefficient against doping and temperature", "of": {"carriers": "electrons"}, "method": {"name": "Boltzmann equation at a constant relaxation time, on HSE06's bands with spin–orbit coupling, as our own script fitted them to its levels and r²SCAN's", "program": "The DFT code and BoltzTraP2 26.3.1"}, "notes": ["BoltzTraP2 interpolated the bands from 199 k-points that symmetry leaves distinct, and misses further points near the edges by about 2 meV.", "Each mass is that of one parabolic band with as many electrons and the same conductivity or Seebeck coefficient.", "The values without an axis are for grains of all orientations side by side.", "While one sign of carrier conducts, the coefficient depends on how the relaxation time changes with energy, and not on its length. The second set of values has scattering in proportion to the density of states, which in doped crystals missed measurements by more, nearly always falling short, and sometimes had the wrong sign.", "Doping only moves the Fermi level in the static crystal's bands, which is crude at 10²¹ per cm³. Phonon drag and polarons are left out, and whether the crystal can be so doped or so heated isn't calculated.", "The remaining notes are on the crystal's structure and ground state.", "r²SCAN puts Cu's and Ag's filled d levels too high, so such a compound's gap is typically 0.6 to 1.1 eV too narrow, and can close."], "caution": "Some of these results are doubtful; see the notes after them.", "values": {"net_doping_per_cm3": [1e+18, 1e+19, 1e+20, 1e+21], "seebeck_coefficient_microvolt_per_K": {"300 K": [-305, -130, -35, null], "600 K": [-397, -209, -81, null], "900 K": [-470, -280, -148, null]}, "seebeck_coefficient_with_scattering_by_density_of_states_microvolt_per_K": {"300 K": [-254, -90, -12, null], "600 K": [-341, -156, -25, null], "900 K": [-396, -205, -49, null]}, "seebeck_coefficient_by_axis_microvolt_per_K": {"a": {"300 K": [-304, -128, -34, null], "600 K": [-396, -207, -84, null], "900 K": [-474, -284, -163, null]}, "c": {"300 K": [-307, -131, -37, null], "600 K": [-400, -211, -76, null], "900 K": [-464, -272, -122, null]}}, "conductivity_over_relaxation_time_1e18_per_ohm_m_s": {"300 K": [0.12, 1.1, 9.1, null], "600 K": [0.11, 1.1, 8.6, null], "900 K": [0.097, 0.95, 7.6, null]}, "conductivity_over_relaxation_time_by_axis_1e18_per_ohm_m_s": {"a": {"300 K": [0.11, 1.1, 8.2, null], "600 K": [0.1, 0.99, 7.8, null], "900 K": [0.09, 0.88, 7.1, null]}, "c": {"300 K": [0.13, 1.3, 11, null], "600 K": [0.13, 1.2, 10, null], "900 K": [0.11, 1.1, 8.4, null]}}, "fermi_level_above_the_conduction_band_bottom_eV": {"300 K": [-0.02, 0.06, 0.29, null], "600 K": [-0.11, 0.03, 0.28, null], "900 K": [-0.22, -0.03, 0.23, null]}, "conductivity_mass_in_electron_masses": {"300 K": [0.24, 0.25, 0.31, null], "600 K": [0.26, 0.26, 0.33, null], "900 K": [0.29, 0.3, 0.37, null]}, "seebeck_mass_in_electron_masses": {"300 K": [0.23, 0.23, 0.25, null], "600 K": [0.24, 0.24, 0.3, null], "900 K": [0.28, 0.29, 0.43, null]}, "highest_power_factor_over_relaxation_time_1e10_W_per_m_K2_s": {"300 K": 6.6, "600 K": 35, "900 K": 74}, "doping_at_that_power_factor_per_cm3": {"300 K": 4e+20, "600 K": 6e+20, "900 K": 9e+20}, "seebeck_coefficient_at_that_power_factor_microvolt_per_K": {"300 K": -54, "600 K": -110, "900 K": -141}, "with_a_coefficient_of_at_least_100_microvolt_per_K": {"highest_power_factor_over_relaxation_time_1e10_W_per_m_K2_s": {"300 K": 1.9}, "doping_at_that_power_factor_per_cm3": {"300 K": 9e+18}, "seebeck_coefficient_at_that_power_factor_microvolt_per_K": {"300 K": -135}}, "gap_of_these_bands_eV": 2.42}, "structure": {"cell": {"a": 3.894, "c": 6.506}, "sites": [["Ca", "1a", 0, 0, 0], ["Cu", "2d", "1/3", "2/3", 0.3744], ["S", "2d", "1/3", "2/3", 0.7412]], "relaxed_in": "r²SCAN", "starting_structure": "a measured one from the Crystallography Open Database"}, "ground_state": {"method": "r²SCAN", "program": "dft", "energy_above_hull_meV_per_atom": 17, "magnetic_order": "none"}, "notes_on_the_results": {"notes": ["The bands are r²SCAN's, corrected by a fit to HSE06's own levels at 58 k-points. Near the edges the fit misses a point that is left out of it by about 6 meV, on average.", "The bands have a gap of 2.42 eV, against a gap of 1.61 eV in r²SCAN with spin–orbit coupling.", "Within 0.3 eV of their bottom, the conduction bands have minima at Γ (one valley).", "A null Seebeck coefficient at one doping is where the Fermi level would lie over 0.5 eV beyond the gap, which wasn't calculated.", "The highest power factor is sought among the dopings of 10¹⁷ to 10²¹ per cm³ that give the coefficient the carriers' own sign, and leave the Fermi level within 0.5 eV of the gap. At 300, 600 and 900 K it is still rising at one of those limits. At 300 K its coefficient is under 100 μV/K in size, so the carriers' own conduction of heat would leave a poor thermoelectric.", "The remaining notes are on the crystal's structure and ground state.", "Only estimates put some other structures of this formula higher, so one may still be lower. They rest partly on a stored DFT result in the DFT code's r²SCAN+rVV10, shifted by a fit to the scale of the DFT code's r²SCAN, and partly on a structure that a learned potential relaxed, and DFT didn't."], "on_the_method": {"known_error": "In our only tests with gaps over 1 eV in r²SCAN, on three oxides and TiCoSb, whose gaps reach 2.2 eV, it fell short of all 14 measured coefficients, typically by a third."}}, "run_times": {"this_property": ["r²SCAN+SOC single point with band energies, 5 runs (5 atoms, 144 k-points): from 8 s (bands at 12 k-points) to 19 s (bands at 63 k-points) on 4 vCPUs (AMD EPYC), summing to 59 s.", "r²SCAN+SOC single point with band energies (5 atoms, 144 k-points, bands at 107 k-points): 10 s on 16 vCPUs (AMD EPYC).", "Gaussian-process model of a hybrid's correction to the bands, 3 runs: 2 s each on 4 vCPUs (AMD EPYC), summing to 6 s.", "HSE06+SOC single point with band energies, 2 runs (5 atoms, 75 k-points, light settings): 50 s (bands at 20 k-points) and 68 s (bands at 26 k-points) on 16 vCPUs (AMD EPYC).", "BoltzTraP2, band interpolation and Boltzmann transport (5 atoms, 7 bands, 199 irreducible k-points): 9 s on 4 vCPUs (AMD EPYC).", "BoltzTraP2, band interpolation and search for valleys (5 atoms, 7 bands, 199 irreducible k-points): 5 s on 4 vCPUs (AMD EPYC).", "Together these used 39 vCPU-minutes."]}}